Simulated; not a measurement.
{"formula": "PbLuCuS3", "space_group": "Cmcm", "property": "electric field gradients and quadrupole couplings", "method": {"name": "r²SCAN", "program": "dft", "known_error": "In our tests on 74 crystals, 83 quadrupole couplings of various elements lay typically 10% from the measured ones, and within 25% four times in five, though small ones can be far off."}, "notes": ["The gradients are for atoms at rest. Vzz is the tensor's principal value of largest size. A coupling is the size of eQVzz/h, for the isotope's tabulated quadrupole moment Q (Stone, IAEA, INDC(NDS)-0833, 2021). A site's number counts its element's sites in the structure's order.", "Spin–orbit coupling is left out, which can move the gradients at and beside Pb and Lu. In our tests it moved some heavy elements' by next to nothing, and Bi's in Bi₂Se₃ by over half.", "We haven't compared a gradient at Pb with measurement, so the known error doesn't cover it.", "The remaining notes are on the crystal's structure and ground state.", "r²SCAN puts Cu's and Ag's filled d levels too high, so such a compound's gap is typically 0.6 to 1.1 eV too narrow, and can close.", "With spin–orbit coupling a gap in r²SCAN is usually too narrow, so it needn't be nearer the real one than the gap without."], "caution": "Some of these results are doubtful; see the notes after them.", "structure": {"cell": {"a": 3.87, "b": 12.977, "c": 10.029}, "sites": [["Pb", "4c", 0, 0.2484, 0.25], ["Lu", "4a", 0, 0, 0], ["Cu", "4c", 0, 0.5312, 0.25], ["S", "4c", 0, 0.9256, 0.25], ["S", "8f", 0, 0.3647, 0.5638]], "relaxed_in": "r²SCAN", "starting_structure": "a calculated one from the Open Quantum Materials Database"}, "values": {"sites": {"Pb": {"Vzz_1e21_V_per_m2": 8.8, "asymmetry": 0.86}, "Lu": {"Vzz_1e21_V_per_m2": 2.58, "asymmetry": 0.6, "isotope": "175Lu", "quadrupole_coupling_size_MHz": 218, "highest_NQR_line_MHz": 44.9}, "Cu": {"Vzz_1e21_V_per_m2": 1.51, "asymmetry": 0.86, "Vzz_axis": "along a", "isotope": "63Cu", "quadrupole_coupling_size_MHz": 8.05, "highest_NQR_line_MHz": 4.49}, "S1": {"Vzz_1e21_V_per_m2": -5.18, "asymmetry": 0.3, "isotope": "33S", "quadrupole_coupling_size_MHz": 8.69, "highest_NQR_line_MHz": 4.41}, "S2": {"Vzz_1e21_V_per_m2": 2.69, "asymmetry": 0.29, "isotope": "33S", "quadrupole_coupling_size_MHz": 4.52, "highest_NQR_line_MHz": 2.29}}}, "ground_state": {"method": "r²SCAN", "program": "dft", "energy_above_hull_meV_per_atom": 0, "magnetic_order": "none"}, "notes_on_the_results": {"notes": ["By Löwdin's projections, Cu's d orbitals hold 9.76 electrons, and dxy + dx²−y² − (dxz + dyz)/2 − dz² is −0.01, with z along the axis of Vzz. These counts move charge from anions to cations, so they compare only between sites with like neighbours, and to about 0.03 electron. A positive imbalance makes Vzz more positive, but uneven p orbitals, which aren't counted, often outweigh it.", "Where the asymmetry is near 1, Vzz's sign and axis say little."]}, "run_times": {"this_property": ["r²SCAN single point with electric field gradients (12 atoms, 160 k-points): 20 s on 4 vCPUs (AMD EPYC).", "r²SCAN single point (12 atoms, 160 k-points): 40 s on 4 vCPUs (Intel Xeon).", "Together these used 4.0 vCPU-minutes."]}}